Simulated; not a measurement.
{"property": "capture of carriers at a defect's level", "host": "4H-SiC", "formula": "SiC", "space_group": "P6_3mc", "defect": "O on a site of C next to Ti on a site of Si", "symbol": "O_C–Ti_Si", "level": "(0/-1)", "lies_on": "the hexagonal site of C and the quasi-cubic site of Si", "series": ["Capture at the levels of O_C–Ti_Si in 4H-SiC", "Capture at the (0/-1) level of O_C in 4H-SiC, alone and with a neighbouring defect", "Capture at the (0/-1) level of Ti_Si in 4H-SiC, alone and with a neighbouring defect"], "method": "Every value is calculated by DFT, and not measured, in our plane-wave PAW DFT code. Each is under its method's name: the screened hybrid HSE06; DD-r²SCAN, which is r²SCAN with a share of 1/ε∞ = 0.151 of unscreened exact exchange; the middle-range hybrid HISS; or plain r²SCAN, whose gap is too narrow. The cell has 160 sites, on r²SCAN's lattice, with a shifted 2×2×2 k-mesh and smooth cutoffs centred on 510 eV (HSE06 and HISS) and 540 eV (DD-r²SCAN and r²SCAN). Each charge's start came from a search of many sites, shapes and spins in r²SCAN and HSE06, on an earlier build. HSE06 relaxed those starts. To find two states that a downhill path joins, one charge's structure is then given the other charge and relaxed. Each method relaxed both states at those spins, and followed each along the line through the minima, with closed shells kept unpolarised. Lower electronic states were searched for at both minima's structures, and not at the other points. The points take a looser SCF tolerance than the default, which moved a test's energy by under 0.2 meV. Where the carrier leaves its orbital on the defect, the difference of the two curves is extended as a straight line. Levels have Kumagai and Oba's correction (Phys. Rev. B 89, 195205), and count from that method's own band edges. The ions beyond the cell are added, as a second vibration that a point charge displaces, to the relaxation energies, Huang–Rhys factors, light, barriers and cross-sections. Cross-sections follow Alkauskas, Yan and Van de Walle (Phys. Rev. B 90, 075202), on each method's anharmonic curves. All take HSE06's electron–phonon coupling with the bands within 26 meV of the edge, uncorrected for the cell's charge, and a point charge's Sommerfeld factor at HSE06's harmonic mean mass. That analysis is by our own code. There is no spin–orbit coupling, dispersion term, vibrational entropy or narrowing of the gap by vibrations.", "lab_check": {"result": "This kind missed most of the marks that were set before it was compared with measurements. Only its levels passed. The figures are HSE06's, mostly for Si, Ge and GaN, and no gate oxide or silicon nitride was checked.", "levels": "Passed in HSE06 and DD-r²SCAN, and missed in the other two. 55 of 57 were found, and missed by 0.13 eV on average (10% of the gap), and by up to 0.67. DD-r²SCAN's missed by 0.13, HISS's by 0.18 and r²SCAN's by 0.28. Differences within a host missed by 0.14 eV, which is 90% of their mean size, though those over 0.2 eV had the right sign in 93% of pairs. The only three in oxides (Ga₂O₃ and ZnO) were all about 0.4 eV too shallow (34 to 71% of their depth). HSE06's gaps of GaN and AlN are 8% too narrow, and the other hybrids' 5 to 16% too wide. Oxides' gaps may be further off.", "relaxation_energies": "Missed. 20 were too large by 0.17 eV on average (53% of the measured mean), as an offset and not a factor, and the other hybrids' were larger still. In GaN about 0.07 eV of that comes from how the measured ones are defined. Changes within a host were good to 28%, and those over 0.1 eV had the right sign in 96% of pairs. Ten phonon energies were 37% too low, largely as they leave out the ions beyond the cell.", "light": "Missed. All 16 energies were too low, by 0.45 eV on average (17%; DD-r²SCAN's missed by 12% and HISS's by 11%) and by up to 1.3 in ZnO, though changes over 0.2 eV within a host all had the right sign. Ten widths in GaN were within 11% on average, but their order was unreliable.", "cross_sections": "Missed badly. 30 of 44 got a value. The 16 that release under three times their relaxation energy were off by a median factor of 10, and by up to 10⁵. The other 14 were off by a median factor of about 6,000, and by up to 10¹⁰ or more, nearly all too low, as were all 7 at attractive centres.", "barriers": "Missed. The cross-sections' own had a value for only 11, which missed by 0.02 eV on average, or as much as their size. Of the 16 classical barriers on the curves, 8 were under 0.1 eV, and the rest were 0.12 to 2.3 eV. So a high barrier or a small cross-section here doesn't show that the real capture is slow."}, "known_error": "A random sample, of 69 levels of 25 defects, was repeated in HSE06 in a cell about twice as large, at one k-point. In gaps over 2 eV the levels moved by 0.3% of the gap on average, the relaxation energies by 1.5% of their mean and the barriers by 5% of theirs. In narrower gaps those were 1.3%, 7% and 27%, the last mostly in a few cases. Cross-sections typically moved under twofold, but at worst by over 10⁵ (in Ge). By the later, fuller set of those repeats, about one in nine distances between the minima, and one in seven Huang–Rhys factors, moved by 10% or more. Searching 26 crossings in all coordinates changed their barriers by about 20% of their mean, and lowered 5 by over 0.1 eV. In a small cell, VASP's HSE06 repeated 172 sums of the two relaxation energies to 0.3% of their mean in the wider gaps, and to 0.5% in the narrower. In one more it ended in another electronic state, and was 55% higher. A barrier that rests on an extended curve is rough. Searching 61 defects again, with three times the random moves, found a lower state at 7 of their 183 stable charges (4%).", "definitions": "Q is the mass-weighted distance along the straight line from the higher charge's minimum (x = 0) to the lower's (x = 1). A charge's relaxation energy is its energy at the other's structure above its own minimum. Its phonon energy is from the cell's curvature along Q about that minimum, and its Huang–Rhys factor counts the phonons in its relaxation. A barrier on the curves is the least classical energy at which the two states meet, with the carrier at its band's edge. Tunnelling or a crossing off the line can make a real activation energy far lower, and a repulsive centre's field adds to it. Marcus's is (released − λ)²/4λ, for the mean relaxation energy λ, where the two are within twofold. A capture is inverted if it releases more than the final charge's relaxation energy. Light's energies are vertical ones, between the level and that band's edge. They're given where they lie in the gap and both charges keep the carrier on the defect, and don't show that it glows. A width is at half height, for a Gaussian. It takes one vibration along the line for all those in the cell, and so is narrower than they would give wherever soft and stiff ones both take part. A cross-section is for direct capture by many phonons alone, into one final structure, and is the coefficient over √(3kT/m), with the density-of-states mass. It leaves out capture through excited or hydrogen-like states, other vibrations, Auger capture and light, so a real one can be far larger. The carrier is taken to be in its band, though many oxides trap holes by themselves. A host's atom between the sites, with an empty site beside it, has sometimes just swung aside by about 1 Å, with its bonds whole. A small v is a vacancy.", "notes_with_values_in_HSE06_unless_they_name_another_method": ["Some of these results are doubtful; see the notes after them."], "band_gap_eV": {"HSE06": 3.14, "DD-r²SCAN": 3.5, "HISS": 3.68, "r²SCAN": 2.61}, "level_above_valence_band_eV": {"HSE06": 2.61, "DD-r²SCAN": 2.74, "HISS": 2.71, "r²SCAN": 2.33}, "distance_between_the_minima_u½Å": {"HSE06": 0.91, "DD-r²SCAN": 0.91, "HISS": 0.94, "r²SCAN": 0.87}, "longest_move_of_an_atom_Å": {"HSE06": 0.1, "DD-r²SCAN": 0.1, "HISS": 0.1, "r²SCAN": 0.1}, "part_of_each_relaxation_energy_from_ions_beyond_the_cell_eV": 0.09, "states": [{"charge": 0, "net_spin_μB": 0, "structure_in_HSE06": "One O lies 0.69 Å from a 4-fold site of C, with 2 Si at 1.69 Å and 1 Ti at 2.09 Å. One Ti lies 0.40 Å from a 4-fold site of Si, with 3 C at 1.99 to 2.23 Å and 1 O at 2.09 Å. Those two atoms are 2.09 Å apart.", "relaxation_energy_eV": {"HSE06": 0.38, "DD-r²SCAN": 0.39, "HISS": 0.43, "r²SCAN": 0.34}, "phonon_energy_meV": {"HSE06": 55, "DD-r²SCAN": 56, "HISS": 57, "r²SCAN": 53}, "Huang_Rhys_factor": {"HSE06": 6.0, "DD-r²SCAN": 6.1, "HISS": 6.6, "r²SCAN": 5.5}}, {"charge": -1, "net_spin_μB": 1, "structure_in_HSE06": "One O lies 0.77 Å from a 4-fold site of C, with 2 Si at 1.68 to 1.69 Å and 1 Ti at 2.03 Å. One Ti lies 0.46 Å from a 4-fold site of Si, with 1 O at 2.03 Å, 3 C at 2.07 to 2.30 Å and 1 Si at 2.60 Å. Those two atoms are 2.03 Å apart.", "relaxation_energy_eV": {"HSE06": 0.37, "DD-r²SCAN": 0.38, "HISS": 0.42, "r²SCAN": 0.32}, "phonon_energy_meV": {"HSE06": 53, "DD-r²SCAN": 53, "HISS": 55, "r²SCAN": 51}, "Huang_Rhys_factor": {"HSE06": 6.0, "DD-r²SCAN": 6.1, "HISS": 6.8, "r²SCAN": 5.3}}], "electron_capture": {"reaction": "O_C–Ti_Si(0) + e⁻ → O_C–Ti_Si(-1)", "centre": "neutral", "energy_released_eV": {"HSE06": 0.53, "DD-r²SCAN": 0.76, "HISS": 0.97, "r²SCAN": 0.28}, "barrier_on_the_curves_eV": {"HSE06": 0.02, "DD-r²SCAN": 0.11, "HISS": 0.19, "r²SCAN": 0.0}, "Marcus's_barrier_eV": {"HSE06": 0.02, "DD-r²SCAN": 0.09, "HISS": 0.18, "r²SCAN": 0.0}, "emitted_light_eV": {"HSE06": 0.16, "DD-r²SCAN": 0.39, "HISS": 0.55}, "its_width_at_0_K_eV": {"HISS": 0.4}, "absorbed_light_that_frees_the_carrier_eV": {"HSE06": 0.91, "DD-r²SCAN": 1.15, "HISS": 1.4, "r²SCAN": 0.62}, "direct_multiphonon_cross_section_at_300_K_cm²": {"HSE06": 1.4e-15, "DD-r²SCAN": 3.2e-16, "HISS": 8.9e-17, "r²SCAN": 1.6e-15}, "its_range_among_the_hybrids_in_decades": 1.2, "in_HSE06": {"coupling_eV_per_u½Å": 0.033, "coupling_taken_at": "O_C–Ti_Si(-1)", "Sommerfeld_factor_at_300_K": 1.0, "coefficient_at_300_K_cm³_per_s": 2.7e-08, "cross_section_cm²": {"150 K": 1.8e-15, "450 K": 1.1e-15}, "its_activation_energy_near_300_K_eV": -0.01}}, "hole_capture": {"reaction": "O_C–Ti_Si(-1) + h⁺ → O_C–Ti_Si(0)", "centre": "attractive", "energy_released_eV": {"HSE06": 2.61, "DD-r²SCAN": 2.74, "HISS": 2.71, "r²SCAN": 2.33}, "barrier_on_the_curves_eV": {"HSE06": "over 2.5", "DD-r²SCAN": "over 2.5", "HISS": "over 2.5", "r²SCAN": "over 2.5"}, "Marcus's_barrier_eV": {"HSE06": "over 2.5", "DD-r²SCAN": "over 2.5", "HISS": "over 2.5", "r²SCAN": "over 2.5"}, "emitted_light_eV": {"HSE06": 2.23, "DD-r²SCAN": 2.35, "HISS": 2.29, "r²SCAN": 1.99}, "its_width_at_0_K_eV": {"HSE06": 0.38, "DD-r²SCAN": 0.39, "HISS": 0.4, "r²SCAN": 0.37}, "absorbed_light_that_frees_the_carrier_eV": {"HSE06": 2.98, "DD-r²SCAN": 3.12, "HISS": 3.13}, "doubts_on_the_cross_section": "In HSE06 the capture releases over three times its relaxation energy, where one vibration gives far too little, and other routes usually take over. An attractive centre often captures much faster through its hydrogen-like states.", "direct_multiphonon_cross_section_at_300_K_cm²": {"HSE06": "under 1e-24", "DD-r²SCAN": "under 1e-24", "HISS": "under 1e-24", "r²SCAN": "under 1e-24"}, "in_HSE06": {"coupling_eV_per_u½Å": 0.005, "coupling_taken_at": "O_C–Ti_Si(0)", "Sommerfeld_factor_at_300_K": 13.0}}, "agreement_between_methods": {"the_level_lies": {"in the gap's upper half": "HSE06, DD-r²SCAN, HISS and r²SCAN"}, "the_lower_barrier_on_the_curves_is": {"the electron's": "HSE06, DD-r²SCAN, HISS and r²SCAN"}, "the_electron's_capture_is": {"inverted": "HSE06, DD-r²SCAN and HISS", "not inverted": "r²SCAN"}, "the_hole's_capture_is": {"inverted": "HSE06, DD-r²SCAN, HISS and r²SCAN"}, "range_of_λ_among_the_hybrids_as_percent_of_its_mean": 13}, "atoms_in_HSE06": {"orbital_that_takes_the_carrier": "By Löwdin's projections at x = 0.5 and one k-point, which can make like atoms differ, it has 80% on Ti1 (mostly d), and 2% on the half of the atoms that is furthest from the defect.", "bonds_and_near_distances_that_change_most_Å_from_0_to_-1": ["C2–Ti1 1.989 → 2.075", "C1–Ti1 1.989 → 2.074", "C3–Ti1 2.229 → 2.301", "Si3–Ti1 2.673 → 2.605", "O1–Ti1 2.091 → 2.028", "Si4–C1 1.879 → 1.845"], "columns": "atom | place at x = 0, in Å from the defect's middle | move to x = 1, in Å | moments at x = 0 and 1, in μB | Bader charges likewise", "nearest_atoms": ["O1 | 0.90 0.52 0.13 | 0.02 0.01 0.07 | 0.00 0.00 | -1.70 -1.71", "Ti1 | -0.90 -0.52 -0.13 | 0.09 0.05 -0.01 | 0.00 0.78 | 1.79 1.64", "Si1 | 2.18 -0.57 0.36 | 0.00 -0.01 0.01 | 0.00 0.01 | 2.97 2.97", "Si2 | 0.60 2.17 0.36 | -0.01 0.01 0.01 | 0.00 0.01 | 2.97 2.96", "C1 | -1.03 -2.48 -0.46 | -0.01 -0.03 -0.02 | 0.00 0.02 | -2.63 -2.73", "C2 | -2.66 0.34 -0.46 | -0.03 0.00 -0.02 | 0.00 0.02 | -2.63 -2.73", "C3 | -0.99 -0.57 2.09 | 0.00 0.00 0.05 | 0.00 0.01 | -2.67 -2.73", "Si3 | 0.36 0.21 -2.38 | 0.01 0.01 0.01 | 0.00 0.01 | 1.92 1.74", "Si4 | -1.06 -2.42 -2.33 | 0.00 0.00 0.02 | 0.00 0.02 | 2.86 2.87"]}, "curves_in_HSE06": {"columns": "x | Q in u½Å | the cell's energy in eV above its own minimum, of O_C–Ti_Si(0) | of O_C–Ti_Si(-1). Brackets mark a point that the curve leaves out, as one charge's electrons are changing their state there or before it, and a dash one that wasn't obtained.", "points": ["-2.84 | -2.59 | 2.601 | –", "-2.10 | -1.92 | 1.404 | –", "-1.39 | -1.27 | 0.607 | (1.480)", "-0.69 | -0.63 | 0.145 | 0.796", "0.00 | 0.00 | 0.000 | 0.279", "0.25 | 0.23 | 0.019 | 0.157", "0.50 | 0.46 | 0.074 | 0.069", "0.75 | 0.68 | 0.165 | 0.017", "1.00 | 0.91 | 0.291 | 0.000", "1.71 | 1.56 | 0.832 | 0.137", "2.49 | 2.27 | 1.711 | 0.594", "3.30 | 3.01 | 2.916 | 1.393", "4.17 | 3.80 | 4.503 | 2.593"]}, "repeats": {"HSE06_in_96_sites_at_one_k_point": {"level_above_valence_band_eV": 2.58, "distance_u½Å": 0.89, "relaxation_energies_eV": [0.37, 0.36], "barriers_eV": {"electron": 0.03, "hole": "over 2.5"}, "sum_of_that_cell's_own_two_relaxation_energies_at_those_structures_eV": {"HSE06 in our DFT code": 0.523, "HSE06 in VASP 6.6.1, at 600 eV": 0.52, "the RPA on HSE06's orbitals, in our DFT code, for which one k-point is rough, above all in a narrow gap": 0.516}}, "HSE06_in_320_sites_at_one_k_point": {"level_above_valence_band_eV": 2.62, "distance_u½Å": 0.92, "relaxation_energies_eV": [0.38, 0.36], "barriers_eV": {"electron": 0.02, "hole": "over 2.5"}, "cross_sections_at_300_K_cm²": {"electron": 1.3e-15, "hole": "under 1e-24"}}}, "host_crystal": {"primitive_cell_Å": ["3.0779 0.0000 0.0000", "-1.5390 2.6655 0.0000", "0.0000 0.0000 10.0772"], "supercell_matrix": [[0, 4, 0], [2, -1, -1], [-5, -2, 0]], "nearest_image_Å": 12.3, "means_over_directions_in_r²SCAN": {"optical_permittivity": 6.64, "static_permittivity": 10.0, "mean_longitudinal_optical_phonon_meV": 121}, "masses_of_one_band_and_valley_in_HSE06": {"electron": {"density_of_states": 0.35, "harmonic_mean": 0.34}, "hole": {"density_of_states": 1.6, "harmonic_mean": 0.68}}}, "notes_on_the_results": {"notes_with_values_in_HSE06_unless_they_name_another_method": ["In the search for starts O_C–Ti_Si(0) had another spin within 0.1 eV, so its spin is undecided."]}, "run_times": ["HSE06 relaxation and search for lower electronic states in our DFT code, 3 runs (160 atoms): 34 to 36 s each on one H100.", "HSE06 in our DFT code: both charges' relaxations, the points of both curves, and the searches for lower electronic states, 3 runs (96 to 320 atoms): 108 to 406 s each on one H100.", "HSE06 relaxation of the perfect supercell, and band edges in the primitive cell, in our DFT code (160 atoms): 17 s on one H200.", "HSE06 electron–phonon couplings with the band edges in our DFT code, 2 runs (160 to 320 atoms): 172 to 366 s each on one H100.", "DD-r²SCAN in our DFT code: both charges' relaxations, the points of both curves, and the searches for lower electronic states (160 atoms): 334 s on one H100.", "DD-r²SCAN relaxation of the perfect supercell, and band edges in the primitive cell, in our DFT code (160 atoms): 22 s on one H200.", "HISS in our DFT code: both charges' relaxations, the points of both curves, and the searches for lower electronic states (160 atoms): 388 s on one H100.", "HISS relaxation of the perfect supercell, and band edges in the primitive cell, in our DFT code (160 atoms): 24 s on one H200.", "r²SCAN in our DFT code: both charges' relaxations, the points of both curves, and the searches for lower electronic states (160 atoms): 1,622 s on 32 vCPUs (AMD EPYC 9755).", "r²SCAN relaxation of the perfect supercell, and band edges in the primitive cell, in our DFT code (160 atoms): 27 s on 32 vCPUs (AMD EPYC).", "HSE06 relaxation of the perfect supercell, and band edges in the primitive cell, in our DFT code, 2 runs (96 to 320 atoms): 19 to 26 s each on one H100.", "two points in the RPA on HSE06's orbitals in our DFT code, in the small cell, 2 runs (96 atoms): 153 to 251 s each on one H100."]}